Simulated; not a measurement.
{"formula": "HfRuAl", "space_group": "Cmcm", "property": "Mössbauer parameters", "of": {"nucleus": "99Ru"}, "method": {"name": "r²SCAN", "program": "dft", "known_error": "In our tests its isomer shifts missed 11 measured ones by 0.06 mm/s on average, of a range of 1.9."}, "notes": ["The parameters are for atoms at rest. Velocities are for the γ ray of 89.4 keV. The coupling is eQVzz, for the excited level's tabulated quadrupole moment Q of +231 mb (Stone, IAEA, INDC(NDS)-0833, 2021).", "The isomer shift is against Ru metal, from the density at the nucleus by a straight line that is fitted to the measured shifts of 11 sites. Four of those are complex ions, which we calculated in salts of our own choice. We haven't compared this nucleus's calculated couplings with measured ones.", "Spin–orbit coupling is left out, which can move the gradients at and beside Hf. In our tests it moved some heavy elements' by next to nothing, and Bi's in Bi₂Se₃ by over half."], "values": {"sites": {"Ru": {"isomer_shift_mm_per_s": 0.0, "quadrupole_coupling_mm_per_s": -0.26, "Vzz_1e21_V_per_m2": -3.37, "asymmetry": 0.07, "Vzz_axis": "along c"}}}, "structure": {"cell": {"a": 4.096, "b": 9.245, "c": 5.323}, "sites": [["Hf", "4c", 0, 0.2862, 0.25], ["Ru", "4c", 0, 0.5908, 0.25], ["Al", "4a", 0, 0, 0]], "relaxed_in": "r²SCAN", "starting_structure": "a calculated one from the Alexandria database"}, "ground_state": {"method": "r²SCAN", "program": "dft", "energy_above_hull_meV_per_atom": 76, "magnetic_order": "none"}, "notes_on_the_results": {"notes": ["By Löwdin's projections, Ru's d orbitals hold 7.53 electrons, and dxy + dx²−y² − (dxz + dyz)/2 − dz² is +0.06, with z along the axis of Vzz. These counts move charge from anions to cations, so they compare only between sites with like neighbours, and to about 0.03 electron. A positive imbalance makes Vzz more positive, but uneven p orbitals, which aren't counted, often outweigh it."]}, "run_times": {"this_property": ["r²SCAN single point with electric field gradients (6 atoms, 3,960 k-points): 19 s on 16 vCPUs (AMD EPYC).", "r²SCAN single point with electric field gradients (6 atoms, 1,764 k-points): 31 s on 4 vCPUs (AMD EPYC).", "r²SCAN single point (6 atoms, 960 k-points): 25 s on 4 vCPUs (AMD EPYC).", "Together these used 8.8 vCPU-minutes."]}}